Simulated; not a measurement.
{"formula": "Li2TeO4", "space_group": "P4_122", "property": "Seebeck coefficient against doping and temperature", "of": {"carriers": "holes"}, "method": {"name": "Boltzmann equation at a constant relaxation time, on r²SCAN's bands with spin–orbit coupling", "program": "The DFT code and BoltzTraP2 26.3.1", "known_error": "In our only tests with gaps over 1 eV in r²SCAN, on three oxides and TiCoSb, whose gaps reach 2.2 eV, it fell short of all 14 measured coefficients, typically by a third. Our checks add no k-points between the lines that a note describes, so a value can occasionally be off by several times what they show, above all where many bands cross near an edge, as in a supercell."}, "notes": ["Each mass is that of one parabolic band with as many holes and the same conductivity or Seebeck coefficient.", "The values without an axis are for grains of all orientations side by side.", "While one sign of carrier conducts, the coefficient depends on how the relaxation time changes with energy, and not on its length. The second set of values has scattering in proportion to the density of states, which in doped crystals missed measurements by more, nearly always falling short, and sometimes had the wrong sign.", "Doping only moves the Fermi level in the static crystal's bands, which is crude at 10²¹ per cm³. Phonon drag and polarons are left out, and whether the crystal can be so doped or so heated isn't calculated.", "The remaining notes are on the crystal's structure and ground state.", "The gap in r²SCAN is typically 20 to 30% too narrow, by our tests."], "caution": "Some of these results are doubtful; see the notes after them.", "structure": {"cell": {"a": 6.036, "c": 8.305}, "sites": [["Li", "4a", 0, 0.2076, 0], ["Li", "4c", 0.2455, 0.2455, 0.375], ["Te", "4b", 0.5, 0.2299, 0], ["O", "8d", 0.0309, 0.2683, 0.7446], ["O", "8d", 0.2751, 0.4808, 0.9841]], "relaxed_in": "r²SCAN", "starting_structure": "a calculated one from the Materials Project"}, "values": {"net_doping_per_cm3": [1e+18, 1e+19, 1e+20, 1e+21], "seebeck_coefficient_microvolt_per_K": {"300 K": [754, 556, 358, 168], "600 K": [832, 634, 436, 240], "900 K": [872, 674, 476, 278]}, "seebeck_coefficient_with_scattering_by_density_of_states_microvolt_per_K": {"300 K": [706, 508, 310, 116], "600 K": [794, 595, 397, 203], "900 K": [847, 649, 451, 255]}, "seebeck_coefficient_by_axis_microvolt_per_K": {"a": {"300 K": [747, 549, 351, 159], "600 K": [818, 619, 421, 224], "900 K": [856, 658, 459, 261]}, "c": {"300 K": [819, 621, 423, 234], "600 K": [906, 708, 510, 313], "900 K": [927, 729, 530, 331]}}, "conductivity_over_relaxation_time_1e18_per_ohm_m_s": {"300 K": [0.0033, 0.033, 0.33, 2.9], "600 K": [0.0018, 0.018, 0.18, 1.7], "900 K": [0.0013, 0.013, 0.13, 1.2]}, "conductivity_over_relaxation_time_by_axis_1e18_per_ohm_m_s": {"a": {"300 K": [0.0045, 0.045, 0.45, 3.8], "600 K": [0.0023, 0.023, 0.23, 2.1], "900 K": [0.0015, 0.015, 0.15, 1.4]}, "c": {"300 K": [0.00093, 0.0093, 0.093, 0.94], "600 K": [0.00094, 0.0094, 0.094, 0.94], "900 K": [0.00089, 0.0089, 0.089, 0.89]}}, "fermi_level_below_the_valence_band_top_eV": {"300 K": [-0.17, -0.11, -0.05, 0.01], "600 K": [-0.41, -0.29, -0.17, -0.05], "900 K": [-0.66, -0.48, -0.3, -0.12]}, "conductivity_mass_in_electron_masses": {"300 K": [8.4, 8.5, 8.6, 9.9], "600 K": [15, 15, 15, 17], "900 K": [22, 22, 22, 23]}, "seebeck_mass_in_electron_masses": {"300 K": [7.5, 7.5, 7.5, 7.2], "600 K": [6.9, 6.9, 6.9, 6.7], "900 K": [6.3, 6.3, 6.2, 6.1]}, "highest_power_factor_over_relaxation_time_1e10_W_per_m_K2_s": {"300 K": 8.1, "600 K": 9.8, "900 K": 9.5}, "doping_at_that_power_factor_per_cm3": {"300 K": 9e+20, "600 K": 1e+21, "900 K": 1e+21}, "seebeck_coefficient_at_that_power_factor_microvolt_per_K": {"300 K": 180, "600 K": 240, "900 K": 278}, "gap_of_these_bands_eV": 3.27}, "ground_state": {"method": "r²SCAN", "program": "dft", "energy_above_hull_meV_per_atom": 0, "magnetic_order": "none"}, "notes_on_the_results": {"notes": ["The holes are so heavy that they may hop rather than move in bands, which the calculation assumes.", "The bands have a gap of 3.27 eV, against a gap of 3.26 eV without spin–orbit coupling.", "Within 0.3 eV of their top, the valence bands have maxima at Z (one valley, shared by 2 bands), at Γ (one valley, 0.07 eV lower), at R (2 valleys, 0.15 eV lower), at M (one valley, 0.16 eV lower) and further off at other points. Valleys with a barrier of under 15 meV between them count as one. Where two bands cross, the interpolation can make the crossing look like a valley.", "The sums count the calculated bands' states within 1.2 eV of the band edges, with BoltzTraP2's limit on the Fermi function's argument (fd._FD_XMAX) set to 60. For the second set, our script finds the mean squared velocity at each energy in bins of 0.005 meV, on up to eight randomly shifted k-meshes.", "BoltzTraP2 interpolated the bands from 146 k-points that symmetry leaves distinct, and misses further points near the edges by about 1 meV. The crystal's lattice planes lie up to 8.3 Å apart, so each k-point near a band edge was put on a line of 12 across the zone, at right angles to those planes. As a check, the sums were repeated with lines of half as many, and with a Fourier series that is smoother from one line to the next, each time with other random shifts. That changes the given tables of Seebeck coefficients and conductivities by 5% or less, with a coefficient's size taken as at least 86 μV/K and at most 500.", "The highest power factor is sought among the dopings of 10¹⁷ to 10²¹ per cm³ that give the coefficient the carriers' own sign, and leave the Fermi level within 0.5 eV of the gap. At 600 and 900 K it is still rising at one of those limits."]}, "run_times": {"this_property": ["r²SCAN+SOC single point with band energies, 3 runs (28 atoms, 36 k-points): from 12 s (bands at 3 k-points) to 40 s (bands at 40 k-points) on 16 vCPUs, summing to 71 s.", "r²SCAN+SOC single point with band energies (28 atoms, 36 k-points, bands at 109 k-points): 2.8 min on 16 vCPUs (Intel Xeon).", "BoltzTraP2, band interpolation and Boltzmann transport, 3 runs (28 atoms, 38 bands): from 37 s to 40 s (both of those: 146 irreducible k-points) on 4 vCPUs (AMD EPYC), summing to 1.9 min.", "BoltzTraP2, band interpolation and search for valleys (28 atoms, 38 bands, 43 irreducible k-points): 2 s on 4 vCPUs (Intel Xeon).", "Together these used 71 vCPU-minutes."]}}